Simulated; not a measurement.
{"formula": "Na2CuMgF6", "space_group": "P2_1/c", "property": "orbital make-up of the electronic states", "method": {"name": "r²SCAN+U (U = 3 eV on Cu), with Löwdin's projections of the states", "program": "our DFT code", "known_error": "In our tests on eleven compounds of Cr to Ni, VASP's U, which acts on other orbitals than our DFT code's, gave the d states 1 to 9 points more of the valence edge, in one made the lowest empty state another band's, and moved the d states' centre up by up to 0.4 eV and the anion's p down by up to 0.6 in the five where those were compared, while another choice of orbitals often changes a share by 10 to 60% of itself."}, "notes": ["Our DFT code projects the states on free atoms' orbitals, made orthogonal by Löwdin's method, and our own script averages over energy, so counts and shares are approximate.", "A shell's centre is the mean energy of the middle 80% of its filled states, over all its element's atoms, and its marks are the means around their 10% and 90% points. Its count includes its share of the bonds, so a formally empty shell has one too.", "What a shell has below the lowest energy that is counted, as in the 2s bands of N, O and F, is left out, so its count can be short.", "Energies are from the valence-band top, and states are counted down to −12 eV. A shell may have gaps between its marks, so its centre is a mean and needn't be a level. Weight in a distant band can pull a mark far out, and the centre too.", "The U lowers the filled states of the shell that it acts on and raises the empty ones, so these figures depend on its size.", "The shares of the highest filled and the lowest empty state are means over any states that are degenerate with them. Those within 0.3 eV can differ, since a flatter band nearby can outweigh that state.", "The rest of the states lies in shells that aren't named, such as most elements' outer s, or in no orbital, as between the atoms. Most metals' empty p shells aren't projected on, so their neighbours' counts and shares take in part of that weight.", "The remaining notes are on the crystal's structure and ground state.", "In our tests on five chlorides and bromides, the gap in r²SCAN with a U was up to 1.5 eV too narrow. We have tested no fluoride, whose gap may be several eV too narrow.", "r²SCAN+U can choose the wrong magnetic order, or give one to a crystal that really has none."], "caution": "The crystal's structure or ground state is in some doubt; see the notes after the results.", "values": {"filled_shells": {"Cu 3d": {"electrons_per_atom": 9.1, "centre_eV": -2.98, "lower_mark_eV": -5.1, "upper_mark_eV": -0.7}, "F 2p": {"electrons_per_atom": 5.8, "centre_eV": -2.85, "lower_mark_eV": -4.6, "upper_mark_eV": -1.6}}, "shares_within_0.3_eV_of_the_valence_band_top_percent": {"Cu 3d": 57, "F 2p": 41, "the rest": 2}, "shares_within_0.3_eV_of_the_conduction_band_bottom_percent": {"Cu 3d": 81, "F 2p": 16, "the rest": 3}, "shares_of_the_highest_filled_state_percent": {"Cu 3d": 56, "F 2p": 42, "the rest": 2}, "shares_of_the_lowest_empty_state_percent": {"Cu 3d": 81, "F 2p": 14, "the rest": 5}}, "structure": {"cell": {"a": 5.397, "b": 5.598, "c": 9.163, "beta": 125.37}, "sites": [["Na", "4e", 0.2682, 0.0585, 0.753], ["Cu", "2a", 0, 0, 0], ["Mg", "2d", 0.5, 0, 0.5], ["F", "4e", 0.1445, 0.0331, 0.2436], ["F", "4e", 0.2571, 0.6919, 0.0536], ["F", "4e", 0.3623, 0.2059, 0.0504]], "relaxed_in": "r²SCAN+U (U = 3 eV on Cu)", "starting_structure": "a calculated one from the Alexandria database"}, "ground_state": {"method": "r²SCAN+U", "program": "our DFT code", "energy_above_hull_meV_per_atom": 12, "magnetic_order": "antiferromagnetic", "kind_of_order_is_decided_in_this_method": false}, "notes_on_the_results": {"notes": ["The remaining notes are on the crystal's structure and ground state.", "The magnetic order is undecided, since the lowest states are too close to rank with confidence.", "The gap depends on the order: in r²SCAN+U and on the same k-points, another state, with a net moment of 1.0 μB per formula unit, has a gap that is 0.09 eV narrower.", "The electrons with a U may settle in several states, and this is the lowest that a search found in this cell."]}, "run_times": {"this_property": ["Our DFT code, r²SCAN+U single point with density of states (20 atoms, 100 k-points, 880-point k-mesh for the density of states, spin-polarised): 4.1 min on 16 vCPUs (Intel Xeon)."]}}